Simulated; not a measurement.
{"formula": "V3WRu2", "space_group": "P4/mmm", "property": "orbital make-up of the electronic states", "method": {"name": "r²SCAN, with Löwdin's projections of the states", "program": "our DFT code", "known_error": "In our tests on 61 crystals, our DFT code and VASP agreed within 0.05 eV on a centre and 1 point on a share nine times in ten, but another choice of orbitals often changes a share by 10 to 60% of itself, and typically moves a centre by 0.1 eV, or by 0.3 for an early metal's d and 0.7 for a metal's p."}, "notes": ["Our DFT code projects the states on free atoms' orbitals, made orthogonal by Löwdin's method, and our own script averages over energy, so counts and shares are approximate.", "A shell's centre is the mean energy of the middle 80% of its filled states, over all its element's atoms, and its marks are the means around their 10% and 90% points. Its count includes its share of the bonds, so a formally empty shell has one too.", "Energies are from the Fermi level, and states are counted down to −12 eV, or −17 for V 3d and W 5d. A shell may have gaps between its marks, so its centre is a mean and needn't be a level. Weight in a distant band can pull a mark far out, and the centre too.", "Densities of states are of both spins, and are converged to about 5%, except beside narrow peaks and in dips. Those at the Fermi level are averaged over about 0.1 eV, so beside a steep edge they take in its tail.", "The rest of the states lies in shells that aren't named, such as most elements' outer s, or in no orbital, as between the atoms. Most metals' empty p shells aren't projected on, so their neighbours' counts and shares take in part of that weight.", "These states are calculated without spin–orbit coupling, which would split W 5d.", "The remaining notes are on the crystal's structure and ground state.", "r²SCAN can give a metal moments that are too large, or that the real one lacks, and can choose the wrong order."], "values": {"filled_shells": {"V 3d": {"electrons_per_atom": 3.8, "centre_eV": -2.57, "lower_mark_eV": -4.7, "upper_mark_eV": -0.6}, "W 5d": {"electrons_per_atom": 5.1, "centre_eV": -2.78, "lower_mark_eV": -4.8, "upper_mark_eV": -0.9}, "Ru 4d": {"electrons_per_atom": 7.3, "centre_eV": -3.47, "lower_mark_eV": -5.1, "upper_mark_eV": -1.7}}, "states_at_the_fermi_level_per_eV_per_atom": 0.73, "mean_states_per_eV_per_atom_in_ranges_from_the_fermi_level": {"−1.5 to 0 eV": 0.65, "−0.3 to 0 eV": 0.58, "0 to 0.3 eV": 1.0, "0 to 1.5 eV": 1.49}, "shares_at_the_fermi_level_percent": {"V 3d": 68, "Ru 4d": 21, "W 5d": 4, "the rest": 7}, "states_at_the_fermi_level_per_eV_per_atom_of_its_element": {"V 3d": 0.98, "W 5d": 0.17, "Ru 4d": 0.46}}, "structure": {"cell": {"a": 3.012, "c": 9.084}, "sites": [["V", "1a", 0, 0, 0], ["V", "2g", 0, 0, 0.3332], ["W", "1d", 0.5, 0.5, 0.5], ["Ru", "2h", 0.5, 0.5, 0.1647]], "relaxed_in": "r²SCAN", "starting_structure": "a calculated one from the Alexandria database"}, "ground_state": {"method": "r²SCAN", "program": "our DFT code", "energy_above_hull_meV_per_atom": 29, "magnetic_order": "ferromagnetic"}, "notes_on_the_results": {"notes": ["Within 1.5 eV of the Fermi level the density of states, per eV and atom and averaged over about 0.1 eV, is highest (1.92) at +0.65 eV. Within 1.5 eV of the Fermi level it is lowest (0.47) at −0.85 eV."]}, "run_times": {"this_property": ["Our DFT code, r²SCAN single point with density of states, 2 runs (6 atoms, 3,872-point k-mesh for the density of states, spin-polarised): 27 s (576 k-points) and 43 s (1,944 k-points) on 16 vCPUs (AMD EPYC)."]}}